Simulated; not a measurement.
{"formula": "CsNpV2O8", "space_group": "C2/m", "property": "magnetic ground state among collinear orders", "method": {"name": "r²SCAN", "program": "dft", "known_error": "On compounds of Ce, Yb and the actinides in our tests, it told rightly whether a magnet has a net moment or is an antiferromagnet in 29 of 41, and gave moments to 30 of 43 that have no magnetic order."}, "notes": ["The moments are spins alone, and a site's is that within a sphere whose radius is about 0.4 of its atom's shortest bond.", "A label such as O3 counts that element's sites, in the structure's order.", "The values with spin–orbit coupling rest on a further run, with no atom moved and the spins started along c. All the others leave it out. A small change in an actinide's spin doesn't show that the coupling matters little.", "A partly filled 5f shell has several states in r²SCAN, and a calculation can end in one that is up to 0.1 eV per atom above the lowest, with another gap and another ranking of the magnetic orders.", "The moments on neptunium are the spins alone, without the orbital moment, which opposes the spin and is usually as large or larger. The real moments on neptunium, and their order, may be quite different, or they may vanish.", "r²SCAN puts the filled 5f levels of neptunium too high and the empty ones too low, so the real gap may be much wider than r²SCAN's, as it was by 1.5 to 2 eV in our tests of three dioxides."], "caution": "Some of these results are doubtful; see the notes after them.", "values": {"magnetic_order": "ferromagnetic", "kind_of_order_is_decided_in_this_method": false, "net_moment_μB_per_formula_unit": 2.0, "magnetisation_T": 0.097, "site_moments_μB": {"Np": 1.77, "O3": -0.04}, "with_spin_orbit": {"sizes_of_spin_moments_μB": {"Np": 1.64}, "net_spin_moment_μB_per_formula_unit": 1.88}, "without_it_on_the_same_k_points": {"sizes_of_spin_moments_μB": {"Np": 1.77}, "net_spin_moment_μB_per_formula_unit": 2.0}, "list_of_orders": [{"order": "parallel spins", "energy_meV_per_magnetic_atom": 0}, {"order": "spins opposed in none of the Np–Np pairs at 5.78 Å, none at 5.81 Å and all at 8.28 Å", "energy_meV_per_magnetic_atom": 0.0}, {"order": "spins opposed in none of the Np–Np pairs at 5.78 Å, half at 5.81 Å and all at 8.28 Å", "energy_meV_per_magnetic_atom": 3.0}, {"order": "spins opposed in all of the Np–Np pairs at 5.78 Å, half at 5.81 Å and all at 8.28 Å", "energy_meV_per_magnetic_atom": 3.3}]}, "structure": {"cell": {"a": 10.079, "b": 5.777, "c": 8.281, "beta": 89.17}, "sites": [["Cs", "2a", 0, 0, 0], ["Np", "2c", 0, 0, 0.5], ["V", "4i", 0.3328, 0, 0.723], ["O", "4i", 0.1717, 0, 0.6575], ["O", "4i", 0.3327, 0, 0.9176], ["O", "8j", 0.0836, 0.2508, 0.3469]], "relaxed_in": "r²SCAN", "starting_structure": "a calculated one from the Alexandria database"}, "ground_state": {"method": "r²SCAN", "program": "dft", "energy_above_hull_meV_per_atom": 10}, "notes_on_the_results": {"notes": ["A run with spin–orbit coupling can settle in several states, so it was started both afresh and from the saved density of a run without the coupling. The start from the density gives the values with the coupling, since it ended 23 meV per Np atom below the fresh start, which had a gap of 0.73 eV. These starts can't rule out a still lower state. Each run that read the density was on the DFT code, and its time includes a repeat of the run that saved it.", "By their coarse meshes of k-points, the list's energies can be several meV off.", "The crystal's relaxation moved far from the starting structure.", "The magnetic order is undecided, since the lowest states are too close to rank with confidence. One of them has opposed spins and no net moment, and the values are for another.", "This is the lowest state found from eight collinear starts. The list's distances and energies, per Np, are from rougher runs with fewer k-points, on the structure relaxed from parallel spins. With the two compared states relaxed and with the full k-points, the best other state lies within 0.1 meV per Np of it. In the rougher runs, an opposed order at +3.6 meV per Np has a gap in r²SCAN that is 0.21 eV wider than parallel spins'. The list leaves out further states, from +3.6 up."]}}